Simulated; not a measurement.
{"formula": "CaTi3O7", "space_group": "Pnma", "property": "elastic stiffness", "method": {"name": "r²SCAN, from the stresses under strains of about 1% with the atoms relaxed, at 0 K", "program": "dft", "known_error": "In our tests of r²SCAN on semiconductors and insulators without moments, the bulk modulus was typically 6% from the measured one (167 crystals), and the shear modulus 4%, mostly too high (57)."}, "notes": ["The constants are the independent ones, in Voigt's notation, with x along a and y in the plane of a and b.", "The first three moduli are a polycrystal's, as Hill's means of Reuss's and Voigt's bounds, and they give the sound speeds and the Debye temperature. The hydrostatic bulk modulus is a single crystal's, in the limit of zero pressure. The minimum conductivity is Cahill's estimate of what vibrations alone would carry in the same solid fully disordered, at high temperature, and isn't the crystal's.", "An elastically stable crystal can still have unstable vibrations.", "The remaining notes are on the crystal's structure and ground state.", "In a wide-gap oxide of Ti, V, Nb, Ta, Mo or W, the gap in r²SCAN is typically 0 to 15% below the measured edge of absorption, by our tests."], "caution": "Some of these results are doubtful; see the notes after them.", "structure": {"cell": {"a": 10.282, "b": 10.553, "c": 5.375}, "sites": [["Ca", "4c", 0.0783, 0.25, 0.1924], ["Ti", "4c", 0.2939, 0.25, 0.7075], ["Ti", "8d", 0.1859, 0.5211, 0.7163], ["O", "4c", 0.4564, 0.25, 0.6892], ["O", "8d", 0.0314, 0.5667, 0.7351], ["O", "8d", 0.227, 0.1209, 0.4741], ["O", "8d", 0.2326, 0.1206, 0.9516]], "relaxed_in": "r²SCAN", "starting_structure": "a calculated one from the Materials Project"}, "values": {"bulk_modulus_GPa": 47.3, "shear_modulus_GPa": 40.4, "young_modulus_GPa": 94.3, "poisson_ratio": 0.17, "elastically_stable": true, "elastic_constants_GPa": {"C11": 32.1, "C12": 31.9, "C13": 8.6, "C22": 243, "C23": 21.4, "C33": 188, "C44": 46.7, "C55": 28.0, "C66": 34.9}, "density_g_per_cm3": 3.37, "hydrostatic_bulk_modulus_GPa": 29.3, "bulk_modulus_bounds_GPa": [29.3, 65.2], "shear_modulus_bounds_GPa": [32.2, 48.7], "universal_anisotropy_index": 3.8, "bulk_over_shear_modulus": 1.17, "young_moduli_along_x_y_z_GPa": [27.7, 210, 185], "linear_compressibilities_along_x_y_z_per_TPa": [30.3, -0.21, 3.96], "longitudinal_sound_speed_km_per_s": 5.48, "transverse_sound_speed_km_per_s": 3.46, "mean_sound_speed_km_per_s": 3.81, "debye_temperature_K": 479, "minimum_lattice_thermal_conductivity_W_per_m_K": 1.2}, "ground_state": {"method": "r²SCAN", "program": "dft", "energy_above_hull_meV_per_atom": 92, "magnetic_order": "none"}, "notes_on_the_results": {"notes": ["The crystal is so anisotropic that its polycrystal's moduli are only a rough guide."]}, "run_times": {"this_property": ["r²SCAN relaxation in a fixed cell for the elastic constants, 3 runs (44 atoms, 32 k-points, 5 steps): 1.8 to 4.3 min each on 4 vCPUs (Intel Xeon), summing to 10 min.", "r²SCAN relaxation in a fixed cell for the elastic constants, 4 runs (44 atoms, 32 k-points): from 27 s (2 steps) to 53 s (6 steps) on 16 vCPUs (AMD EPYC), summing to 2.9 min.", "Together these used 87 vCPU-minutes."]}}